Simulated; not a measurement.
{"formula": "Fr2KLaCl6", "space_group": "Fm-3m", "property": "spin–orbit splittings at the band edges", "method": {"name": "r²SCAN with spin–orbit coupling", "program": "dft", "known_error": "In our tests on 11 semiconductors with no atom heavier than tellurium, r²SCAN's split-off energies were typically 5% under the measured ones (in Carrier and Wei, arXiv:cond-mat/0403409), while its gaps are usually too narrow, and its spin splittings have had only one test against measurement (Sakano et al., arXiv:1205.3005)."}, "notes": ["The bands, and so the gap, were made self-consistent with spin–orbit coupling, with no atom moved.", "The crystal has an inversion, which with time reversal keeps every level twofold, so no band's spins are split.", "The remaining notes are on the crystal's structure and ground state.", "Nearly all the compounds of Fr from which the hull is built are copies of like elements' compounds, so a missing competing phase is likelier than usual.", "The gap of a halide in r²SCAN+rVV10 is typically 25 to 35% too narrow, by our tests."], "structure": {"cell": {"a": 11.384}, "sites": [["Fr", "8c", 0.25, 0.25, 0.25], ["K", "4a", 0, 0, 0], ["La", "4b", 0.5, 0.5, 0.5], ["Cl", "24e", 0.2578, 0, 0]], "relaxed_in": "r²SCAN+rVV10", "starting_structure": "a guess, made by putting other elements into another crystal's structure, with its cell estimated from like compounds, by learned potentials and a fit to DFT's volumes"}, "values": {"r²SCAN_gap_without_the_coupling_eV": 5.54, "r²SCAN_gap_with_the_coupling_eV": 5.46, "valence_top_at": "Γ", "conduction_bottom_at": "Γ", "valence_spin_splitting_meV": 0, "valence_spin_splitting_coefficient_α_eV_Å": 0, "conduction_spin_splitting_meV": 0, "conduction_spin_splitting_coefficient_α_eV_Å": 0}, "ground_state": {"method": "r²SCAN+rVV10", "program": "dft", "energy_above_hull_meV_per_atom": 30, "magnetic_order": "none"}, "notes_on_the_results": {"notes": ["Without the coupling, the valence edge at Γ is a threefold level. With it, the second pair of levels there lies under 1 meV lower than the first, and the third 61 meV lower. The closest fit to one threefold level has a split-off energy of 61 meV. That doesn't count as a value, since without the coupling another level lies only 174 meV beyond it, and may be among those pairs.", "Without the coupling, the conduction edge isn't a threefold level that lies clear of the other bands, so it gets no split-off energy."]}, "run_times": {"this_property": ["r²SCAN single point, 2 runs (10 atoms): 6 s (3×3×3 k-mesh) and 11 s (5×5×5 k-mesh) on 4 vCPUs (Intel Xeon).", "r²SCAN single point with band energies, 2 runs (10 atoms, 3×3×3 k-mesh): 6 s (bands at 2 k-points) and 14 s (bands at 22 k-points) on 4 vCPUs (Intel Xeon).", "r²SCAN+SOC single point with band energies (10 atoms, 3×3×3 k-mesh, with a search for the band edges over many further k-points): 52 s on 16 vCPUs (Intel Xeon).", "Together these used 16 vCPU-minutes."]}}